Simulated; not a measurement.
{"formula": "KP5", "space_group": "Pmc2_1", "property": "relaxed structure and formation energy", "method": {"name": "r²SCAN+rVV10", "program": "dft"}, "notes": ["A learned potential took the relaxation's first steps, and DFT finished it. No distortion of lower symmetry was looked for, except any that an order of spins or orbitals brings, so the crystal may be unstable against one.", "The hull is built from a list of measured and predicted phases of these elements, in the same method. Most of those were relaxed by a learned potential and then loosely by DFT, which in a few left the potential's cell as it was.", "A label such as K1 counts that element's sites, in the structure's order.", "The formation energy is relative to bcc K and black P (measured enthalpies usually start from red P or else from white P, which lies higher).", "The gap in r²SCAN+rVV10 is typically 20 to 30% too narrow, by our tests."], "caution": "Some of these results are doubtful; see the notes after them.", "structure": {"cell": {"a": 6.528, "b": 7.056, "c": 12.475}, "sites": [["K", "2a", 0, 0.0116, 0], ["K", "2b", 0.5, 0.1822, 0.1595], ["P", "2a", 0, 0.3438, 0.2031], ["P", "2a", 0, 0.3802, 0.3737], ["P", "2a", 0, 0.3584, 0.6647], ["P", "2b", 0.5, 0.189, 0.5211], ["P", "2b", 0.5, 0.3825, 0.3882], ["P", "2b", 0.5, 0.3665, 0.6651], ["P", "4c", 0.2442, 0.4123, 0.9132], ["P", "4c", 0.2492, 0.2333, 0.7618]], "relaxed_in": "r²SCAN+rVV10", "before_relaxation": {"source": "a guess, made by putting other elements into another crystal's structure, and relaxing or resizing it with learned potentials", "space_group": "Pmc2_1", "cell": {"a": 6.574, "b": 7.234, "c": 12.681}, "sites": [["K", "2a", 0, 0.0097, 0], ["K", "2b", 0.5, 0.1674, 0.1585], ["P", "2a", 0, 0.3321, 0.1991], ["P", "2a", 0, 0.3737, 0.3662], ["P", "2a", 0, 0.3803, 0.6573], ["P", "2b", 0.5, 0.2002, 0.5176], ["P", "2b", 0.5, 0.3784, 0.3819], ["P", "2b", 0.5, 0.3843, 0.6553], ["P", "4c", 0.2439, 0.4217, 0.9011], ["P", "4c", 0.2495, 0.2563, 0.7508]]}}, "values": {"formation_energy_eV_per_atom": -0.302, "energy_above_hull_meV_per_atom": 0, "cohesive_energy_eV_per_atom": 3.41, "band_gap_eV": 1.45, "gap_is_direct": false, "least_direct_gap_eV": 1.5, "density_g_per_cm3": 2.24, "volume_Å3_per_atom": 23.94, "magnetic_order": "none", "dimensions_of_bonding": 3, "is_polar": true, "nearest_neighbours_Å": {"P–P": 2.14, "K–P": 3.14}, "neighbours": {"K1": "9 P at 3.18 to 3.73 Å [2 more P at 4.04 Å]", "K2": "10 P at 3.14 to 3.87 Å [4 more P at 4.44 to 4.57 Å]", "P1": "2 P at 2.14 and 2.16 Å (96° apart) and 3 K (1 at 3.45 and 2 at 3.50 Å)", "P2, P3 and P5": "3 P at 2.14 to 2.23 Å and 1 K at 3.18 to 3.32 Å", "P4": "2 P at 2.15 and 2.19 Å (106° apart) and 3 K (1 at 3.14 and 2 at 3.57 Å)", "P6": "3 P (1 at 2.19 and 2 at 2.24 Å) and 1 K at 3.19 Å", "P7": "3 P (1 at 2.22, 1 at 2.23 and 1 at 2.27 Å) and 2 K at 3.42 and 3.86 Å", "P8": "3 P (1 at 2.21, 1 at 2.24 and 1 at 2.27 Å) and 2 K at 3.59 and 3.73 Å"}, "lowest_mixture_of_other_formulas": [{"formula": "K3P11", "space_group": "Pbcn", "share_of_atoms": 0.686, "formation_energy_eV_per_atom": -0.373, "structure_is_from": "the Materials Project"}, {"formula": "KP15", "space_group": "P-1", "share_of_atoms": 0.314, "formation_energy_eV_per_atom": -0.128, "structure_is_from": "the Materials Project"}], "energy_above_that_mixture_meV_per_atom": -6}, "notes_on_the_results": {"notes": ["Only estimates put some other structures of this formula higher, so one may still be lower. They rest partly on a stored DFT result in the DFT code's r²SCAN, shifted by a fit to the scale of the DFT code's r²SCAN+rVV10, and partly on a structure that a learned potential relaxed, and DFT didn't.", "No moments survive from a start with parallel spins.", "The band gap is indirect, from the zone-boundary point k = (0, 0.5, 0) to the zone-boundary point k = (0.5, 0, 0). The least direct gap lies at the zone-boundary point k = (0.5, 0, 0). Here k is in the reciprocal axes of the conventional cell."], "on_the_method": {"known_error": "On compounds with a large volume per atom in our tests, it missed measured formation enthalpies by 0.06 eV per atom and volumes by 1.7% on average. Its competing phases and elements may have used any of our builds. Put on one zero, their energies agreed within 0.13 meV per atom in nine of ten, but about one magnetic run in fifty ended in another state."}}, "run_times": {"relaxation_and_ground_state": ["The learned potential PET-MAD, first guess at the structure, which DFT may not use (24 atoms): 7 s on 4 vCPUs (AMD EPYC).", "r²SCAN+rVV10 single point, 2 runs (24 atoms): 13 s (64 k-points) and 24 s (18 k-points, spin-polarised) on 16 vCPUs (Intel Xeon).", "r²SCAN+rVV10 relaxation (24 atoms, 18 k-points, 8 steps): 20 s on 16 vCPUs (Intel Xeon).", "r²SCAN+rVV10 single point with band energies, 2 runs (24 atoms, 18 k-points): 19 s (bands at 48 k-points) and 24 s (bands at 29 k-points) on 16 vCPUs (Intel Xeon).", "Together these used 27 vCPU-minutes."]}}